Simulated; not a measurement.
{"series": "A metal's adatom takes a ligand from the terrace and desorbs (the metal and its face: Ru on Ru(0001); the element that it takes: Cl; the atoms of that element that it already has: 1; its other ligands, which are O atoms: 1)", "what_changes": "the atoms of that element on the cell's terrace", "about": "These values are gathered from the members' own records, and the series may have further members that aren't given here. A pair of members is compared in the methods that have both. The methods disagree on it if two put it in opposite orders, each by more than any stated margin, and it's otherwise too close to tell if one is within that margin. Signs are counted likewise. A percentage is null where the mean size is within the margin. Agreement between methods doesn't show that they're right.", "quantities": [{"quantity": "the barrier to the ligand's uptake, from the lowest earlier minimum, in eV"}, {"quantity": "the reaction energy of the ligand's uptake, to the lowest adsorbed product found, in eV", "methods_and_checks": ["Plane-wave PAW DFT on slabs in the DFT code, with no zero-point terms. A learned potential proposed the structures, r²SCAN+rVV10 converged them, and any other method is a single point on those. This sort of step hasn't been checked against measurements. In a related check of 14 measured bonds of H, O, Cl and I atoms to metals, r²SCAN+rVV10 overbound by a mean 12% (28% in the four with a halogen), where RPBE erred by 5%. RPBE has no dispersion term, so can put a state that dispersion binds, as it does a large adsorbed molecule, far too high. The methods' agreement is therefore also counted without it."], "agreement": {"margin": 0.03, "all methods but RPBE": {"on_each_pair's_order": {"agree": 3, "disagree": 0}}, "all methods": {"on_each_pair's_order": {"agree": 3, "disagree": 0}}, "rev-vdW-DF2 against r²SCAN+rVV10": {"on_each_pair's_order": {"agree": 3, "disagree": 0}, "mean_difference": -0.05, "mean_absolute_difference_as_percent_of_the_mean_size": 9.6}, "RPBE against r²SCAN+rVV10": {"on_each_pair's_order": {"agree": 3, "disagree": 0}, "mean_difference": -0.157, "mean_absolute_difference_as_percent_of_the_mean_size": 30.1}}}, {"quantity": "the desorption energy of the lowest adsorbed product found, in eV", "methods_and_checks": ["Plane-wave PAW DFT on slabs in the DFT code, with no zero-point terms. A learned potential proposed the structures, r²SCAN+rVV10 converged them, and any other method is a single point on those. This sort of step hasn't been checked against measurements. In a related check of 14 measured bonds of H, O, Cl and I atoms to metals, r²SCAN+rVV10 overbound by a mean 12% (28% in the four with a halogen), where RPBE erred by 5%. RPBE has no dispersion term, so can put a state that dispersion binds, as it does a large adsorbed molecule, far too high. The methods' agreement is therefore also counted without it."], "agreement": {"margin": 0.03, "all methods but RPBE": {"on_each_pair's_order": {"agree": 3, "disagree": 0}}, "all methods": {"on_each_pair's_order": {"agree": 3, "disagree": 0}}, "rev-vdW-DF2 against r²SCAN+rVV10": {"on_each_pair's_order": {"agree": 3, "disagree": 0}, "mean_difference": -0.327, "mean_absolute_difference_as_percent_of_the_mean_size": 6.8}, "RPBE against r²SCAN+rVV10": {"on_each_pair's_order": {"agree": 3, "disagree": 0}, "mean_difference": -2.07, "mean_absolute_difference_as_percent_of_the_mean_size": 42.8}}}, {"quantity": "the reaction energy, to the product in the gas, in eV", "methods_and_checks": ["Plane-wave PAW DFT on slabs in the DFT code, with no zero-point terms. A learned potential proposed the structures, r²SCAN+rVV10 converged them, and any other method is a single point on those. This sort of step hasn't been checked against measurements. In a related check of 14 measured bonds of H, O, Cl and I atoms to metals, r²SCAN+rVV10 overbound by a mean 12% (28% in the four with a halogen), where RPBE erred by 5%. RPBE has no dispersion term, so can put a state that dispersion binds, as it does a large adsorbed molecule, far too high. The methods' agreement is therefore also counted without it."], "agreement": {"margin": 0.03, "all methods but RPBE": {"on_each_pair's_order": {"agree": 3, "disagree": 0}}, "all methods": {"on_each_pair's_order": {"agree": 3, "disagree": 0}}, "rev-vdW-DF2 against r²SCAN+rVV10": {"on_each_pair's_order": {"agree": 3, "disagree": 0}, "mean_difference": -0.38, "mean_absolute_difference_as_percent_of_the_mean_size": 7.1}, "RPBE against r²SCAN+rVV10": {"on_each_pair's_order": {"agree": 3, "disagree": 0}, "mean_difference": -2.23, "mean_absolute_difference_as_percent_of_the_mean_size": 41.6}}}]}